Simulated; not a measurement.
{"formula": "Ti2TaZn", "space_group": "P4/mmm", "property": "plasma frequency and Fermi velocity", "method": {"name": "r²SCAN", "program": "The DFT code and BoltzTraP2 26.3.1", "known_error": "In our tests on 28 metals, its plasma frequencies missed the measured ones by 13% in the median and were mostly too high, most of all in the magnets Fe and FeSn, at 1.7 and 2.6 times the measured."}, "notes": ["BoltzTraP2 interpolated the bands from 294 irreducible k-points. The sums over the Fermi surface are at 300 K, without spin–orbit coupling. The plasma frequency is Drude's, unscreened. All electrons are taken to have one mean free path λ, which isn't calculated. Correlations that make electrons heavier are left out."], "structure": {"cell": {"a": 4.038, "c": 3.981}, "sites": [["Ti", "2e", 0, 0.5, 0.5], ["Ta", "1a", 0, 0, 0], ["Zn", "1c", 0.5, 0.5, 0]], "relaxed_in": "r²SCAN", "starting_structure": "a calculated one from the Alexandria database"}, "values": {"plasma_frequency_eV": 3.86, "rms_fermi_velocity_1e5_m_per_s": 3.88, "resistivity_times_mean_free_path_1e-16_ohm_m2": 13.2, "lowest_plasma_frequency_eV": 3.67, "highest_plasma_frequency_eV": 4.21, "resistivity_times_mean_free_path_along_best_axis_1e-16_ohm_m2": 11.1, "resistivity_times_mean_free_path_along_worst_axis_1e-16_ohm_m2": 14.7}, "ground_state": {"method": "r²SCAN", "program": "dft", "energy_above_hull_meV_per_atom": 66, "magnetic_order": "none"}, "notes_on_the_results": {"notes": ["The plasma frequency is 3.67 eV in the ab plane and 4.21 along c, with a root mean square of 3.86. On their own k-mesh, these sums have 0.61 states per eV and atom at the Fermi level.", "The resistivity times λ is 14.7 × 10⁻¹⁶ Ω m² in the ab plane and 11.1 along c, with a harmonic mean of 13.2."]}, "run_times": {"this_property": ["r²SCAN single point with band energies, 3 runs (4 atoms, 686 k-points): from 14 s (bands at 115 k-points) to 17 s (bands at 294 k-points) on 4 vCPUs (Intel Xeon), summing to 45 s.", "BoltzTraP2, band interpolation and Boltzmann transport, 2 runs (4 atoms, 5 bands): 4 s (115 irreducible k-points) and 4 s (294 irreducible k-points) on 4 vCPUs (Intel Xeon).", "Together these used 3.5 vCPU-minutes."]}}